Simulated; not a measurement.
{"formula": "NiScTeO6", "space_group": "P4_2nm", "property": "infrared spectrum", "method": {"name": "r²SCAN+U (U = 2.4 eV on Ni), from the harmonic vibrations at Γ and the Born charges, with those charges from Berry phases, and with the electronic permittivity in HSE06", "program": "dft", "known_error": "In our tests of r²SCAN on 200 measured infrared and Raman lines of 41 crystals, half of the frequencies were within 1.6% and nine in ten within 7%, soft ones worst, but no intensity was compared with a measurement; none of those tests was on a magnet."}, "notes": ["In our tests HSE06's electronic permittivity was 5% below the measured one in MnO, and 7 to 25% below PBEsol+U's in four oxides.", "By symmetry, the optical modes are 3B1 + 9B2, seen in Raman spectra alone; 8A1 + 14E, seen in both Raman and infrared spectra; and 3A2, seen in neither.", "Only a few kinds of bond are examined in naming a mode's motion, so it may also stretch others.", "The magnetic order has less symmetry than the atoms, and the modes are averaged over its domains, so any splitting that it causes is left out.", "The lines are at their harmonic, transverse frequencies. Stability away from Γ wasn't calculated. Intensities are areas, averaged over directions and for a mole of the formula as it's written. A relative one has the largest as 100, and is null where symmetry forbids the line. Brackets give the direction of the field that is absorbed. Only the main shares of the kinetic energy are given.", "The values leave out spin–orbit coupling.", "The remaining notes are on the crystal's structure and ground state.", "In our tests on oxides, the gap in r²SCAN with a U missed measured ones by 0.5 eV on average, and was about as often too wide as too narrow.", "r²SCAN+U can choose the wrong magnetic order, or give one to a crystal that really has none."], "caution": "The crystal's structure or ground state is in some doubt; see the notes after the results.", "structure": {"cell": {"a": 4.691, "c": 9.043}, "sites": [["Ni", "2a", 0, 0, 0], ["Sc", "2a", 0, 0, 0.3303], ["Te", "2a", 0, 0, 0.6648], ["O", "4c", 0.1815, 0.1815, 0.8337], ["O", "4c", 0.1949, 0.1949, 0.5119], ["O", "4c", 0.2046, 0.2046, 0.1621]], "relaxed_in": "r²SCAN+U (U = 2.4 eV on Ni)", "starting_structure": "a calculated one from the Alexandria database"}, "values": {"infrared_active_lines": 22, "strongest_line_cm-1": 467, "its_intensity_km_per_mol": 2697, "total_intensity_km_per_mol": 7780, "highest_polar_longitudinal_frequency_cm-1": 762, "lines": [{"frequency_cm-1": 109, "symmetry": "E (⊥ c)", "relative_intensity": 0, "raman_active": true, "kinetic_energy": "Te 54%, Sc 29%, O 17%"}, {"frequency_cm-1": 114, "symmetry": "B1", "relative_intensity": null, "raman_active": true, "kinetic_energy": "O 100%"}, {"frequency_cm-1": 168, "symmetry": "E (⊥ c)", "relative_intensity": 1, "raman_active": true, "kinetic_energy": "Ni 53%, Sc 19%, O 18%"}, {"frequency_cm-1": 175, "symmetry": "B2", "relative_intensity": null, "raman_active": true, "kinetic_energy": "Te 57%, Sc 16%"}, {"frequency_cm-1": 178, "symmetry": "A2", "relative_intensity": null, "raman_active": false, "kinetic_energy": "O 100%"}, {"frequency_cm-1": 205, "symmetry": "E (⊥ c)", "relative_intensity": 7, "raman_active": true, "kinetic_energy": "O 64%, Sc 32%"}, {"frequency_cm-1": 246, "symmetry": "A2", "relative_intensity": null, "raman_active": false, "kinetic_energy": "O 100%"}, {"frequency_cm-1": 259, "symmetry": "E (⊥ c)", "relative_intensity": 3, "raman_active": true, "kinetic_energy": "Ni 43%, Sc 27%, O 25%"}, {"frequency_cm-1": 264, "symmetry": "E (⊥ c)", "relative_intensity": 2, "raman_active": true, "kinetic_energy": "Sc 35%, Te 34%, Ni 17%"}, {"frequency_cm-1": 268, "symmetry": "B2", "relative_intensity": null, "raman_active": true, "kinetic_energy": "Ni 38%, O 27%, Te 20%"}, {"frequency_cm-1": 291, "symmetry": "E (⊥ c)", "relative_intensity": 22, "raman_active": true, "kinetic_energy": "O 84%"}, {"frequency_cm-1": 293, "symmetry": "E (⊥ c)", "relative_intensity": 12, "raman_active": true, "kinetic_energy": "O 72%, Ni 19%"}, {"frequency_cm-1": 294, "symmetry": "B1", "relative_intensity": null, "raman_active": true, "kinetic_energy": "O 100%"}, {"frequency_cm-1": 320, "symmetry": "B2", "relative_intensity": null, "raman_active": true, "kinetic_energy": "Sc 46%, Ni 33%, O 21%"}, {"frequency_cm-1": 324, "symmetry": "E (⊥ c)", "relative_intensity": 32, "raman_active": true, "kinetic_energy": "Ni 29%, Te 25%, O 23%"}, {"frequency_cm-1": 338, "symmetry": "A1 (∥ c)", "relative_intensity": 0, "raman_active": true, "kinetic_energy": "Ni 69%, Te 26%"}, {"frequency_cm-1": 348, "symmetry": "A1 (∥ c)", "relative_intensity": 2, "raman_active": true, "kinetic_energy": "Sc 74%, Te 18%"}, {"frequency_cm-1": 380, "symmetry": "B1", "relative_intensity": null, "raman_active": true, "kinetic_energy": "O 100%"}, {"frequency_cm-1": 393, "symmetry": "A2", "relative_intensity": null, "raman_active": false, "kinetic_energy": "O 100%"}, {"frequency_cm-1": 415, "symmetry": "E (⊥ c)", "relative_intensity": 4, "raman_active": true, "kinetic_energy": "O 94%", "motion": "stretches Ni–O"}, {"frequency_cm-1": 464, "symmetry": "E (⊥ c)", "relative_intensity": 0, "raman_active": true, "kinetic_energy": "O 90%", "motion": "stretches Ni–O"}, {"frequency_cm-1": 467, "symmetry": "A1 (∥ c)", "relative_intensity": 100, "raman_active": true, "kinetic_energy": "O 73%", "motion": "stretches Ni–O"}, {"frequency_cm-1": 496, "symmetry": "B2", "relative_intensity": null, "raman_active": true, "kinetic_energy": "O 89%", "motion": "stretches Ni–O"}, {"frequency_cm-1": 497, "symmetry": "A1 (∥ c)", "relative_intensity": 0, "raman_active": true, "kinetic_energy": "O 97%", "motion": "stretches Ni–O"}, {"frequency_cm-1": 510, "symmetry": "E (⊥ c)", "relative_intensity": 13, "raman_active": true, "kinetic_energy": "O 93%", "motion": "stretches Ni–O"}, {"frequency_cm-1": 520, "symmetry": "B2", "relative_intensity": null, "raman_active": true, "kinetic_energy": "O 85%", "motion": "stretches Ni–O"}, {"frequency_cm-1": 551, "symmetry": "A1 (∥ c)", "relative_intensity": 5, "raman_active": true, "kinetic_energy": "O 98%"}, {"frequency_cm-1": 579, "symmetry": "E (⊥ c)", "relative_intensity": 0, "raman_active": true, "kinetic_energy": "O 94%", "motion": "stretches Te–O"}, {"frequency_cm-1": 600, "symmetry": "B2", "relative_intensity": null, "raman_active": true, "kinetic_energy": "O 86%"}, {"frequency_cm-1": 620, "symmetry": "E (⊥ c)", "relative_intensity": 29, "raman_active": true, "kinetic_energy": "O 93%", "motion": "stretches Te–O"}, {"frequency_cm-1": 624, "symmetry": "A1 (∥ c)", "relative_intensity": 0, "raman_active": true, "kinetic_energy": "O 100%", "motion": "stretches Te–O"}, {"frequency_cm-1": 643, "symmetry": "B2", "relative_intensity": null, "raman_active": true, "kinetic_energy": "O 89%"}, {"frequency_cm-1": 647, "symmetry": "E (⊥ c)", "relative_intensity": 52, "raman_active": true, "kinetic_energy": "O 90%", "motion": "stretches Te–O"}, {"frequency_cm-1": 720, "symmetry": "A1 (∥ c)", "relative_intensity": 3, "raman_active": true, "kinetic_energy": "O 96%", "motion": "stretches Te–O"}, {"frequency_cm-1": 727, "symmetry": "B2", "relative_intensity": null, "raman_active": true, "kinetic_energy": "O 93%", "motion": "stretches Te–O"}, {"frequency_cm-1": 740, "symmetry": "A1 (∥ c)", "relative_intensity": 0, "raman_active": true, "kinetic_energy": "O 99%", "motion": "stretches Te–O"}, {"frequency_cm-1": 759, "symmetry": "B2", "relative_intensity": null, "raman_active": true, "kinetic_energy": "O 98%", "motion": "stretches Te–O"}]}, "ground_state": {"method": "r²SCAN+U", "program": "dft", "energy_above_hull_meV_per_atom": 93, "magnetic_order": "antiferromagnetic"}, "notes_on_the_results": {"notes": ["The Born charges, as means over directions and each element's atoms, are 2.51 for Ni, 4.05 for Sc, 6.04 for Te and −2.10 for O. A line's dipole needn't follow from the mean Born charges, since their principal values run from 1.68 to 3.00 for Ni, from 2.82 to 4.71 for Sc, from 3.78 to 7.86 for Te and from −3.41 to −1.10 for O.", "The remaining notes are on the crystal's structure and ground state.", "In its magnetic order, a distortion strains the crystal by up to 0.9% and shifts atoms by up to 0.05 Å, which is averaged out in the structure that is given.", "The ground state's band edges weren't searched for again with spin–orbit coupling, so its gap with that may be too wide."]}, "run_times": {"this_property": ["r²SCAN+U finite-difference Γ-point phonons with their ground state (36 atoms, 96 k-points, spin-polarised): 59 min on 16 vCPUs (AMD EPYC).", "r²SCAN+U single point with Berry-phase polarisation, 55 runs (36 atoms, 128 k-points, spin-polarised): 62 s to 2.8 min each on 16 vCPUs, summing to 2.0 h.", "HSE06 single point (36 atoms, 24 k-points, spin-polarised): 28 min on 16 vCPUs (AMD EPYC).", "HSE06 DFPT permittivity and Born charges with their ground state (36 atoms, 24 k-points, further k-points of its own for the field's response, spin-polarised): 14 min on 32 vCPUs (AMD EPYC).", "Together these used 62 vCPU-hours."]}}